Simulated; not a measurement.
{"formula": "Ta3CoRu2", "space_group": "Cmmm", "property": "orbital make-up of the electronic states", "method": {"name": "r²SCAN, with Löwdin's projections of the states", "program": "our DFT code", "known_error": "In our tests on 61 crystals, our DFT code and VASP agreed within 0.05 eV on a centre and 1 point on a share nine times in ten, but another choice of orbitals often changes a share by 10 to 60% of itself, and typically moves a centre by 0.1 eV, or by 0.3 for an early metal's d and 0.7 for a metal's p."}, "notes": ["Our DFT code projects the states on free atoms' orbitals, made orthogonal by Löwdin's method, and our own script averages over energy, so counts and shares are approximate.", "A shell's centre is the mean energy of the middle 80% of its filled states, over all its element's atoms, and its marks are the means around their 10% and 90% points. Its count includes its share of the bonds, so a formally empty shell has one too.", "Energies are from the Fermi level, and states are counted down to −12 eV, or −17 for Ta 5d. A shell may have gaps between its marks, so its centre is a mean and needn't be a level. Weight in a distant band can pull a mark far out, and the centre too.", "Densities of states are of both spins, and are converged to about 5%, except beside narrow peaks and in dips. Those at the Fermi level are averaged over about 0.1 eV, so beside a steep edge they take in its tail.", "The rest of the states lies in shells that aren't named, such as most elements' outer s, or in no orbital, as between the atoms. Most metals' empty p shells aren't projected on, so their neighbours' counts and shares take in part of that weight.", "These states are calculated without spin–orbit coupling, which would split Ta 5d.", "The remaining notes are on the crystal's structure and ground state.", "r²SCAN puts the magnetic metals Cr, Fe and Co too low in energy beside many of their compounds, so one that has been made can seem unstable, most of all where that element is among its competing phases.", "r²SCAN can give a metal moments that are too large, or that the real one lacks, and can choose the wrong order."], "caution": "The crystal's structure or ground state is in some doubt; see the notes after the results.", "structure": {"cell": {"a": 4.413, "b": 13.314, "c": 6.248}, "sites": [["Ta", "4k", 0, 0, 0.2493], ["Ta", "8n", 0, 0.3279, 0.2391], ["Co", "4i", 0, 0.1592, 0], ["Ru", "2b", 0.5, 0, 0], ["Ru", "2c", 0.5, 0, 0.5], ["Ru", "4j", 0, 0.1638, 0.5]], "relaxed_in": "r²SCAN", "starting_structure": "a calculated one from the Alexandria database"}, "values": {"filled_shells": {"Ta 5d": {"electrons_per_atom": 3.9, "centre_eV": -3.47, "lower_mark_eV": -5.7, "upper_mark_eV": -0.8}, "Co 3d": {"electrons_per_atom": 7.7, "centre_eV": -3.29, "lower_mark_eV": -5.1, "upper_mark_eV": -1.8}, "Ru 4d": {"electrons_per_atom": 7.3, "centre_eV": -3.76, "lower_mark_eV": -5.6, "upper_mark_eV": -1.9}}, "states_at_the_fermi_level_per_eV_per_atom": 0.73, "mean_states_per_eV_per_atom_in_ranges_from_the_fermi_level": {"−1.5 to 0 eV": 0.43, "−0.3 to 0 eV": 0.52, "0 to 0.3 eV": 1.19, "0 to 1.5 eV": 1.41}, "shares_at_the_fermi_level_percent": {"Ta 5d": 53, "Ru 4d": 32, "Co 3d": 7, "the rest": 8}, "states_at_the_fermi_level_per_eV_per_atom_of_its_element": {"Ta 5d": 0.77, "Co 3d": 0.3, "Ru 4d": 0.71}}, "ground_state": {"method": "r²SCAN", "program": "our DFT code", "energy_above_hull_meV_per_atom": 59, "magnetic_order": "antiferromagnetic", "kind_of_order_is_decided_in_this_method": false}, "notes_on_the_results": {"notes": ["Within 1.5 eV of the Fermi level the density of states, per eV and atom and averaged over about 0.1 eV, is highest (1.60) at +0.70 eV. Within 1.5 eV of the Fermi level it is lowest (0.34) at −0.90 eV.", "The remaining notes are on the crystal's structure and ground state.", "The magnetic order is undecided, since the lowest states are too close to rank with confidence."]}, "run_times": {"this_property": ["Our DFT code, r²SCAN single point with density of states (12 atoms, 486 k-points, 2,816-point k-mesh for the density of states, spin-polarised): 4.3 min on 16 vCPUs (AMD EPYC)."]}}